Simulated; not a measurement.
{"step": "Co(CH3CH(CH3)NCHCNCH(CH3)CH3)* → Co* + CH3CH(CH3)NCHCNCH(CH3)CH3*", "face": "CoSi(100)", "about": "Part of a network of reactions for the thermal atomic layer deposition of CoSi on itself. The slab was cut from the crystal at rev-vdW-DF2's lattice (a = 4.419 Å), and is 7.5 Å thick, with its lowest 50% of atoms held and Co and Si outermost. In rev-vdW-DF2 it had the lowest surface energy, by only 1 to 3%, of 29 endings of 6 low-index faces that aren't polar, each in its smallest cell, at chemical potentials midway between those of the film's equilibria with its two neighbouring solids. In rev-vdW-DF2's tests of this slab with Cl, CO and an adatom, a finer k-mesh than the energies' moved an energy of adsorption by up to 0.008 eV (0.5%), a wider cell (where the site was the same) by 0.005 eV (0.3%), and more held layers by 0.01 eV (0.7%), where the percentages are of those energies' mean size. The clean slab has no moment in rev-vdW-DF2, but r²SCAN+rVV10 has a magnetic state that is 20 meV an atom lower, which isn't used.", "method": "Plane-wave PAW DFT in our DFT code. rev-vdW-DF2 made the structures and vibrations, from starts that learned potentials proposed, and r²SCAN+rVV10, optB88-vdW and RPBE are single points on those structures. optB88-vdW is close kin to rev-vdW-DF2, so their agreement shows little, and RPBE has no dispersion, so it binds large fragments too weakly. A star marks what is adsorbed. Each fragment is alone in its cell on a clean face, where a film that grows is crowded and rough. Energies are electronic, with no zero-point energy unless they say so. The slab is Co64Si64, with its lowest 64 atoms held, in a cell of 1.56 nm² by 25 Å, with a dipole correction. Its k-mesh is 2×2 shifted for structures and 2×2 shifted for energies, which are extrapolated from a Gaussian smearing of 0.2 eV. Each energy had a search for lower electronic states. rev-vdW-DF2's also tested for a magnet, and the other methods have spin only where it found one. Wavenumbers are with the slab held still, so by the reduced mass the stretch of a bond to one of its atoms is too low, by up to about half where that atom is much the lighter. Reactants and products are each at their lowest found, and apart, from runs that aren't among those timed here. Atoms count as bonded within 1.22 times the sum of their covalent radii plus 0.1 Å, and hollows of different stacking aren't told apart.", "search": "The learned potential PET-MAD began 32 scans, and refined the lowest, which it also tried at 24 other places. Another learned potential climbed from 32 copies of the lowest tops. DFT tried 1 of the lowest paths, and a lower one may exist. Moves between sites and conformers are taken to be faster than the step. One calculator jumped between all these structures, which is the likely cause of any warning on its trajectory's energy.", "known_errors": ["Against 15 barriers of small molecules on Ru, Rh, Ir and NiAl, derived from measurements (three are those of functionals that match molecular beams, one of them RPBE), the mean absolute error was 0.41 eV (46% of the mean size) in rev-vdW-DF2, 0.50 (55%) in r²SCAN+rVV10, 0.35 (39%) in optB88-vdW and 0.16 (18%) in RPBE. On average rev-vdW-DF2 put the 7 from the gas 0.56 eV (77%) too low, the 5 splittings on the surface 0.29 eV (31%) too low and the 3 recombinations 0.28 eV (22%) too high. In rev-vdW-DF2, 29 differences between them of over 0.2 eV (0.87 on average) were 58% off, and 86% had the right sign. So rev-vdW-DF2 missed our pass mark (0.2 eV and 25%, with differences under 50% off and 85% right in sign). RPBE met it. Trends between faces are barely tested. No measured case had a halogen, a precursor or a large ligand, or was on Mo or a silicide.", "In all 26 whole reactions that were checked against tabulated enthalpies (of metal halides, carbonyls and RuO₄), all four methods put the way from the gaseous precursor to the film too far uphill, by a mean 1.6 to 1.9 eV a molecule (47% to 57% of the mean size). Their spread doesn't show this error, and how it's shared among the steps is unknown.", "A random 162 steps were searched again on PET-MAD alone, about three times as hard and from another seed. In rev-vdW-DF2 its top was over 0.1 eV lower (about 14% of a typical barrier) in 24, and that much higher in 11. Only 10 of the lower ones were converged saddles that lead to the products, and those were at most 0.5 eV lower.", "As a test of the program alone, VASP made r²SCAN+rVV10 single points on the same structures for 1099 steps of smaller fragments without spin. Its barriers differed from our DFT code's by a mean 0.004 eV (0.6% of their mean size), and by at most 0.03."], "outcome": "The top is a saddle that was converged on DFT's forces, with a negative curvature along its mode. DFT relaxations from its two sides gave the structures before and after it. Those could stop at 0.05 eV/Å, so either may be a shelf and no true minimum.", "top_above_the_reactants_eV": {"rev-vdW-DF2": 1.19, "optB88-vdW": 1.09, "RPBE": 0.92}, "reaction_energy_eV": {"rev-vdW-DF2": 0.6, "r²SCAN+rVV10": 0.74, "optB88-vdW": 0.55, "RPBE": 0.45, "range": "0.29 eV, 50% of their mean size (0.19 eV without RPBE)", "signs": "agree"}, "rates": {"about": "By transition-state theory, at kT/h over the highest in free energy of the top and the two sides, with no tunnelling, diffusion or count of equivalent paths. Where two fragments meet, a constant is per site, and is to be multiplied by both coverages. The adsorbate's atoms vibrate harmonically on a rigid slab, with imaginary modes and those under 50 cm⁻¹ raised to that, which understates the entropy of what is loosely bound.", "°C": [200, 300, 400], "forward": {"rev-vdW-DF2_zero_point_change_to_the_top_eV": -0.01, "rev-vdW-DF2_prefactor_over_the_top_at_300_°C_per_s": "2.6e+13", "log10_rate_constant_per_s": {"rev-vdW-DF2": [0.8, 3.0, 4.6], "r²SCAN+rVV10": [-1.9, 0.8, 2.7], "optB88-vdW": [1.9, 3.9, 5.4], "RPBE": [3.7, 5.4, 6.6], "range": [5.6, 4.6, 3.9], "range_without_RPBE": [3.8, 3.1, 2.7]}}, "backward": {"rev-vdW-DF2_zero_point_change_to_the_top_eV": 0.0, "rev-vdW-DF2_prefactor_over_the_top_at_300_°C_per_s": "3.0e+12", "log10_rate_constant_per_s": {"rev-vdW-DF2": [6.2, 7.3, 8.1], "r²SCAN+rVV10": [5.0, 6.3, 7.2], "optB88-vdW": [6.8, 7.8, 8.5], "RPBE": [7.5, 8.4, 9.0], "range": [2.5, 2.1, 1.8], "range_without_RPBE": [1.8, 1.5, 1.3]}}}, "in_rev-vdW-DF2": {"apart": {"Co(CH3CH(CH3)NCHCNCH(CH3)CH3)*": "Co to 3 Co and 2 Si; N to 1 Co and 1 Si (×2); C to 2 Co", "Co*": "Co to 3 Co and 2 Si", "CH3CH(CH3)NCHCNCH(CH3)CH3*": "N to 1 Si; C to 1 Co (×2); N to 1 Co and 1 Si"}, "along_the_path": {"before": {"eV_against_the_top_on_the_structures_mesh": -1.16, "parting_Co1–C14_Å": 1.99, "bonded": "Co to 3 Co and 2 Si; N to 1 Co and 1 Si (×2); C to 2 Co"}, "top": {"eV_against_the_top_on_the_structures_mesh": 0.0, "parting_Co1–C14_Å": 3.6, "bonded": "Co to 2 Co and 3 Si; N to 1 Co and 1 Si; C to 2 Co and 1 Si; N to 1 Si"}, "after": {"eV_against_the_top_on_the_structures_mesh": -0.34, "parting_Co1–C14_Å": 4.85, "bonded": "Co to 3 Co and 2 Si; N to 1 Co and 1 Si; C to 2 Co and 1 Si; N to 1 Si"}}, "at_the_top": {"bonds_to_the_slab_Å": {"Co1–Co(s)": [2.21, 2.62], "Co1–Si(s)": [2.3, 2.65, 2.7], "N12–Si(s)": [1.84], "N12–Co(s)": [2.01], "C13–Co(s)": [1.97, 2.08], "C13–Si(s)": [2.41], "N16–Si(s)": [1.83]}, "own_bonds_Å": {"C2–C6": 1.52, "C6–C8": 1.53, "C6–N12": 1.49, "N12–C13": 1.42, "C13–C14": 1.41, "C14–N16": 1.34, "N16–C17": 1.48, "C17–C19": 1.53, "C17–C23": 1.53}, "bader_charge_e": -1.38, "bader_charges_e": {"Co1": 0.05, "C2": 0.01, "C6": 0.33, "C8": 0.01, "N12": -1.34, "C13": 0.02, "C14": 0.47, "N16": -1.39, "C17": 0.33, "C19": 0.02, "C23": 0.02}, "work_function_eV": {"clean": 4.79, "with_it": 3.79}, "d_band_centre_of_the_bonded_atoms_when_clean_eV": -1.24, "moment_of_the_cell_μB": 2.2, "largest_move_of_a_slab_atom_Å": 0.27, "wavenumbers_cm-1": "36i 47 62 75 91 100 125 128 134 194 212 216 223 227 234 252 263 305 345 385 405 411 442 469 499 565 617 658 771 826 838 892 906 908 926 934 967 1079 1097 1111 1115 1126 1153 1156 1210 1266 1285 1311 1326 1348 1349 1367 1368 1386 1422 1425 1428 1430 1432 1442 1446 1449 1452 2910 2919 2925 2936 2937 2940 2988 3000 3002 3005 3009 3011 3015 3015 3044", "structure_Å": "Co1 0.00 0.00 1.12; C2 -0.89 -4.58 2.84; H3 -1.60 -3.88 2.38; H4 -1.19 -4.73 3.89; H5 -0.96 -5.55 2.33; C6 0.53 -4.04 2.80; H7 0.54 -3.06 3.31; C8 1.52 -4.99 3.47; H9 2.55 -4.63 3.40; H10 1.27 -5.11 4.54; H11 1.47 -5.98 3.00; N12 0.97 -3.79 1.40; C13 2.05 -2.92 1.09; C14 2.71 -2.16 2.08; H15 2.37 -2.13 3.12; N16 3.81 -1.46 1.75; C17 4.57 -0.71 2.79; H18 5.37 -0.21 2.23; C19 5.21 -1.69 3.78; H20 4.45 -2.22 4.37; H21 5.82 -2.43 3.24; H22 5.86 -1.14 4.48; C23 3.71 0.36 3.46; H24 4.33 0.95 4.15; H25 2.89 -0.08 4.05; H26 3.28 1.04 2.71; Co(s) -0.40 -0.12 -1.06; Si(s) 1.75 -0.85 -0.76; Si(s) 1.32 1.62 0.15; Si(s) -1.87 -1.57 0.07; Co(s) 0.29 -2.40 0.11; Si(s) 1.31 -4.94 0.01; Co(s) 2.80 -3.20 -0.71; Si(s) 4.48 -1.64 0.06"}}, "notes": ["Whatever has over nine atoms other than H is in a wider cell than the rest. Each energy is taken against its own cell's clean slab."], "doubts": ["Some of these results are doubtful; see the notes after them."], "notes_on_the_results": {"doubts": ["Co(CH3CH(CH3)NCHCNCH(CH3)CH3)* has a moment, but r²SCAN+rVV10 would make the whole slab a magnet. So that method ran without spin, and its energy includes rev-vdW-DF2's change with spin, of -0.00 eV.", "Co* has a moment, but r²SCAN+rVV10 would make the whole slab a magnet. So that method ran without spin, and its energy includes rev-vdW-DF2's change with spin, of -0.08 eV.", "The top has a moment, but r²SCAN+rVV10 would make the whole slab a magnet. So that method ran without spin, and its energy includes rev-vdW-DF2's change with spin, of -0.26 eV."]}, "run_times": ["a search for a fragment's poses with the learned potential PET-MAD (154 atoms): 1,245 s on 16 vCPUs (AMD EPYC).", "a search for a step's saddles with the learned potential PET-MAD (154 atoms): 5,283 s on 16 vCPUs (Intel Xeon).", "rev-vdW-DF2 search for a saddle and its ends in our DFT code, with the learned potential PET-MAD choosing the steps (154 atoms): 4,947 s on 16 vCPUs (AMD EPYC).", "rev-vdW-DF2 relaxation of a slab in our DFT code (128 atoms): 64 s on 16 vCPUs (AMD EPYC).", "rev-vdW-DF2 single point on a slab in our DFT code, with a search for lower electronic states, 4 runs (128 to 154 atoms): 55 to 1,913 s each on 16 vCPUs (AMD EPYC, Intel Xeon).", "r²SCAN+rVV10 single point on a slab in our DFT code, with a search for lower electronic states, 2 runs (128 to 154 atoms): 196 to 365 s each on 16 vCPUs (AMD EPYC).", "optB88-vdW single point on a slab in our DFT code, with a search for lower electronic states, 2 runs (128 to 154 atoms): 63 to 3,483 s each on 16 vCPUs (AMD EPYC, Intel Xeon).", "RPBE single point on a slab in our DFT code, with a search for lower electronic states, 2 runs (128 to 154 atoms): 44 to 1,357 s each on 16 vCPUs (AMD EPYC, Intel Xeon).", "searches for saddles and their ends with a learned potential, and not DFT (154 atoms): 25 s on one shared H100.", "rev-vdW-DF2 force constants of an adsorbate by finite differences in our DFT code, 5 runs (154 atoms): 1,576 to 4,654 s each on 16 vCPUs (AMD EPYC, Intel Xeon)."]}